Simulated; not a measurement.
{"formula": "Zn3V2O8", "space_group": "Cmce", "property": "core-level shift in X-ray photoemission", "of": {"line": "V 2p", "reference": "vanadium, in space group 229"}, "method": {"name": "r²SCAN without spin–orbit coupling, with a core electron taken out of one atom in a supercell of 104 atoms, and the valence electrons relaxed (ΔSCF). Our own script subtracts the reference crystal's result", "program": "VASP 6.6.1, with our DFT code and pydefect 0.10.1 for a charged supercell's images", "known_error": "In our tests on 16 lines of oxides with a gap, 11 shifts were 0.4 to 1.5 eV above the measured ones, by 1.1 on average, and the others, which were Ti's and those of the narrow-gap Bi₂O₂Se, were up to 0.8 below them."}, "notes": ["The hole leaves the supercell charged. The screening part includes a correction of +0.42 eV for its periodic images, with the electrons' permittivity of 4.5 to 4.6 that our DFT code gives in r²SCAN.", "Counted from the valence band's top, as the known error's measurements of such crystals are too, a shift tells as much of that top as of the atom's charge. Counted from the Fermi level, as most spectra are, the line would lie higher by up to that top's real distance from the conduction band. The top is r²SCAN's, whose error differs between kinds of state, so a small shift between two crystals with unlike tops may be the functional's.", "A positive shift is a higher binding energy than the reference's. The initial-state part is from the level's depth in the ground state, and the screening part is positive where the hole is screened less well than in the reference. Satellites, vibrations and surfaces are left out.", "The level's depth is from the crystal's own cell, and the screening part from two runs of the supercell with the same settings, with the hole and without. There the hole's atom is a species of its own, and the others may have softer PAW files.", "The reference was calculated at its measured structure.", "The remaining notes are on the crystal's structure and ground state.", "In our tests on thirteen oxides of pentavalent V, the gap in r²SCAN was from 13% narrower than the measured one to 30% wider, and more often wider."], "structure": {"cell": {"a": 6.052, "b": 11.54, "c": 8.243}, "sites": [["Zn", "4a", 0, 0, 0], ["Zn", "8e", 0.25, 0.1361, 0.25], ["V", "8f", 0, 0.1223, 0.6202], ["O", "8f", 0, 0.0005, 0.7547], ["O", "8f", 0, 0.2501, 0.2277], ["O", "16g", 0.2284, 0.1183, 0.5011]], "relaxed_in": "r²SCAN", "starting_structure": "a calculated one from the Materials Project"}, "values": {"binding_energy_from_the_valence_band_top_eV": 514.43, "binding_energy_shift_eV": 2.33, "initial_state_part_eV": 0.65, "screening_part_eV": 1.68, "counted_from": "the valence band's top", "reference_counted_from": "the Fermi level"}, "ground_state": {"method": "r²SCAN", "program": "our DFT code", "energy_above_hull_meV_per_atom": 0, "magnetic_order": "none"}, "run_times": {"this_property": ["Our DFT code, r²SCAN DFPT permittivity and Born charges with their ground state (26 atoms, 45 k-points): 1.7 min on 16 vCPUs (AMD EPYC).", "pydefect, image-charge correction: 1 s on 4 vCPUs (Intel Xeon).", "Its runs, timed or not, include those on its reference."]}}